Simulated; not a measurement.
{"formula": "ScSnO2", "space_group": "R-3m", "property": "orbital make-up of the electronic states", "method": {"name": "r²SCAN, with Löwdin's projections of the states", "program": "our DFT code", "known_error": "In our tests on 61 crystals, our DFT code and VASP agreed within 0.05 eV on a centre and 1 point on a share nine times in ten, but another choice of orbitals often changes a share by 10 to 60% of itself, and typically moves a centre by 0.1 eV, or by 0.3 for an early metal's d and 0.7 for a metal's p."}, "notes": ["Our DFT code projects the states on free atoms' orbitals, made orthogonal by Löwdin's method, and our own script averages over energy, so counts and shares are approximate.", "A shell's centre is the mean energy of the middle 80% of its filled states, over all its element's atoms, and its marks are the means around their 10% and 90% points. Its count includes its share of the bonds, so a formally empty shell has one too.", "What a shell has below the lowest energy that is counted, as in the 2s bands of N, O and F, is left out, so its count can be short.", "Energies are from the Fermi level, and states are counted down to −12 eV, or −17 for Sn 5s. A shell may have gaps between its marks, so its centre is a mean and needn't be a level. Weight in a distant band can pull a mark far out, and the centre too.", "Densities of states are of both spins, and are converged to about 5%, except beside narrow peaks and in dips. Those at the Fermi level are averaged over about 0.1 eV, so beside a steep edge they take in its tail.", "The rest of the states lies in shells that aren't named, such as most elements' outer s, or in no orbital, as between the atoms. Most metals' empty p shells aren't projected on, so their neighbours' counts and shares take in part of that weight.", "The d shell of Sc is wide enough to take in part of the neighbours' states, so its weight in the filled states and at the Fermi level can be too high.", "These states are calculated without spin–orbit coupling, which would split Sn 5p."], "structure": {"cell": {"a": 3.204, "c": 20.072}, "sites": [["Sc", "3a", 0, 0, 0], ["Sn", "3b", 0, 0, 0.5], ["O", "6c", 0, 0, 0.3855]], "relaxed_in": "r²SCAN", "starting_structure": "a calculated one from the Alexandria database"}, "values": {"filled_shells": {"Sc 3d": {"electrons_per_atom": 1.2, "centre_eV": -4.73, "lower_mark_eV": -6.2, "upper_mark_eV": -3.0}, "Sn 5s": {"electrons_per_atom": 1.5, "centre_eV": -6.4, "lower_mark_eV": -9.8, "upper_mark_eV": -1.1}, "Sn 5p": {"electrons_per_atom": 1.8, "centre_eV": -4.17, "lower_mark_eV": -8.3, "upper_mark_eV": -0.9}, "O 2p": {"electrons_per_atom": 5.0, "centre_eV": -4.35, "lower_mark_eV": -6.0, "upper_mark_eV": -2.9}}, "states_at_the_fermi_level_per_eV_per_atom": 0.1, "mean_states_per_eV_per_atom_in_ranges_from_the_fermi_level": {"−1.5 to 0 eV": 0.12, "−0.3 to 0 eV": 0.11, "0 to 0.3 eV": 0.1, "0 to 1.5 eV": 0.1}, "shares_at_the_fermi_level_percent": {"Sn 5p": 51, "Sn 5s": 27, "O 2p": 14, "Sc 3d": 4, "the rest": 4}, "states_at_the_fermi_level_per_eV_per_atom_of_its_element": {"Sc 3d": 0.016, "Sn 5s": 0.11, "Sn 5p": 0.21, "O 2p": 0.028}}, "ground_state": {"method": "r²SCAN", "program": "our DFT code", "energy_above_hull_meV_per_atom": 124, "magnetic_order": "none"}, "notes_on_the_results": {"notes": ["Within 1.5 eV of the Fermi level the density of states, per eV and atom and averaged over about 0.1 eV, is highest (0.17) at −1.30 eV. Within 1.5 eV of the Fermi level it is lowest (0.10) at +0.80 eV."]}, "run_times": {"this_property": ["Our DFT code, r²SCAN single point with density of states (4 atoms, 13×13×13 k-mesh, 24×24×24 k-mesh for the density of states): 12 s on 16 vCPUs (AMD EPYC)."]}}